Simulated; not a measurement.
{"formula": "FrNa5As2", "space_group": "Immm", "property": "spin–orbit splittings at the band edges", "method": {"name": "r²SCAN with spin–orbit coupling", "program": "dft", "known_error": "In our tests on 11 semiconductors with no atom heavier than tellurium, r²SCAN's split-off energies were typically 5% under the measured ones (in Carrier and Wei, arXiv:cond-mat/0403409), while its gaps are usually too narrow, and its spin splittings have had only one test against measurement (Sakano et al., arXiv:1205.3005)."}, "notes": ["The bands, and so the gap, were made self-consistent with spin–orbit coupling, with no atom moved.", "The crystal has an inversion, which with time reversal keeps every level twofold, so no band's spins are split.", "Coordinates of k are in the reciprocal axes of the conventional cell.", "The remaining notes are on the crystal's structure and ground state.", "Nearly all the compounds of Fr from which the hull is built are copies of like elements' compounds, so a missing competing phase is likelier than usual."], "caution": "The crystal's structure or ground state is in some doubt; see the notes after the results.", "values": {"r²SCAN_gap_without_the_coupling_eV": 0.2, "r²SCAN_gap_with_the_coupling_eV": 0.16, "valence_top_at": "near k = (0, 0, 0.46)", "conduction_bottom_at": "Γ", "valence_spin_splitting_meV": 0, "valence_spin_splitting_coefficient_α_eV_Å": 0, "conduction_spin_splitting_meV": 0, "conduction_spin_splitting_coefficient_α_eV_Å": 0}, "structure": {"cell": {"a": 5.026, "b": 8.798, "c": 11.909}, "sites": [["Fr", "2a", 0, 0, 0], ["Na", "2d", 0.5, 0, 0.5], ["Na", "8l", 0, 0.1769, 0.303], ["As", "4j", 0.5, 0, 0.2642]], "relaxed_in": "r²SCAN+rVV10", "starting_structure": "a guess, made by putting other elements into another crystal's structure, with its cell estimated from like compounds, by learned potentials and a fit to DFT's volumes"}, "ground_state": {"method": "r²SCAN+rVV10", "program": "dft", "energy_above_hull_meV_per_atom": 33, "magnetic_order": "none"}, "notes_on_the_results": {"notes": ["Without the coupling, neither edge is a threefold level that lies clear of the other bands, so no split-off energy is given.", "The remaining notes are on the crystal's structure and ground state.", "In r²SCAN+rVV10, a gap as narrow as this crystal's is often half the real one, or less."]}, "run_times": {"this_property": ["r²SCAN single point, 2 runs (8 atoms): 13 s (45 k-points) and 24 s (192 k-points) on 4 vCPUs (Intel Xeon).", "r²SCAN single point with band energies (8 atoms, 96 k-points, bands at 102 k-points): 6 s on 16 vCPUs (AMD EPYC).", "r²SCAN single point with band energies, 2 runs (8 atoms, 96 k-points): 15 s (bands at 10 k-points) and 17 s (bands at 12 k-points) on 4 vCPUs (Intel Xeon).", "r²SCAN+SOC single point with band energies (8 atoms, 72 k-points, with a search for the band edges over many further k-points): 1.8 min on 16 vCPUs (Intel Xeon).", "Together these used 36 vCPU-minutes."]}}